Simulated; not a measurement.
{"material": "rutile TiO₂, as a (100) film strained 50% of the way to the lattice of MoO₂", "wanted": "its permittivity, soft modes and gap, as a capacitor's dielectric", "series": ["rutile TiO₂, as a (hkl) film strained 50% of the way to the lattice of MoO₂: the film's plane changes", "rutile TiO₂, as a (100) film strained 50% of the way to the lattice of an electrode: the electrode changes", "rutile TiO₂, as a (100) film strained towards the lattice of MoO₂: the share of the misfit changes"], "method": "Plane-wave PAW DFT in VASP 6.6.1 (a patched build, r10), at 0 K and without spin, in a neutral periodic cell, Ti₈O₁₆. It has a cutoff of 600 eV, mostly the GW potentials, a correction for Pulay stress, and 16 k-points, moved a quarter of a step off Γ. The learned potential PET-MAD searched for distortions from 33 shaken starts, and PBEsol relaxed its lowest 2 minima and went on from the lowest. Each functional relaxed the atoms and the lattice itself, and went on downhill wherever a vibration at Γ was unstable, alone or with a strain, whose stiffness was taken from the learned potential. So only distortions with this cell's period were tried. The film is a bulk cell with no surfaces, which can stretch and shear out of its plane. Its strain is counted from the stress-free cell's lattice in the same functional, made tetragonal at its own volume, and is positive in tension. The electrode gives only its lattice, which is relaxed in that functional without spin, in a cell that lets its Mo atoms pair. The misfit is between the two crystals' lattices, each averaged to its ideal phase's symmetry. Force constants are by central differences: along all 69 directions in PBEsol, and along the soft and polar ones (11 in r²SCAN+rVV10 and 11 in the LDA) in the others, with PBEsol's between the rest. Optical permittivities and Born charges are by perturbation theory, which VASP doesn't have for meta-GGAs. So each permittivity that is labelled r²SCAN+rVV10 has that functional's structure and forces, but PBEsol's optical part and Born charges on that structure. For fields of 1 MV/cm, the atoms are relaxed at fixed strain under the field's forces on their zero-field Born charges, with the symmetry that the field leaves. Gaps are on a finer mesh through Γ. A hybrid's is for the r²SCAN+rVV10 structure, as PBEsol's gap there plus the hybrid's change from it on a coarse mesh. The dielectric-dependent hybrid is PBE0 with its share of exact exchange set to 1 over PBEsol's mean optical permittivity there.", "definitions": "Permittivities are relative and at fixed strain, for one domain with classical ions at 0 K, and have no part from moving walls, hopping defects or carriers. a, b and c are the conventional axes of the ideal rutile structure, as this cell deforms them. Where it shears them, values along a, b and c are along the three perpendicular directions that lie nearest to them. A mean is a third of the trace. A numerical range is for every force constant being 0.1 eV/Å² stiffer or softer, and a permittivity is given as over a value where a direction that carries a dipole is too flat to resolve. The permittivity between two fields is the change in electric displacement over the change in field, each applied to the relaxed cell. An axis's soft mode is the lowest transverse vibration that gives at least a tenth of the ions' permittivity along it, or else the one that gives most. Where several give about a tenth, a slight change in the forces can change which that is. Even with no strain, a film's plane can split equal vibrations, and so their share. A negative frequency is an imaginary one. A polar distortion is one that allows a polarisation which the ions on their ideal sites wouldn't, and may be only a dopant's off-centring. Shifts are from the nearest ideal sites, less the anions' mean shift. Their polarisation has no part from the electrons, and includes that of the atoms that move around a dopant or vacancy, which isn't ferroelectricity. Space groups hold within 0.012 Å, and coordinations are Hoppe's effective ones. A cell's framework is the bonds of the cations on Ti's sites, up to 1.3 times each one's mean length. The cell counts as its phase while it keeps most of the ideal framework's bonds, gains few others, and keeps roughly its shape, so it may be tilted, distorted, or rebuilt around a dopant.", "known_errors": ["Against measurements, where the first method is judged by marks that were set beforehand. In these checks alone, a cell with any polar distortion counts as having a 1/ε of 0, since none of the measured crystals is ferroelectric.", "1/ε of rutile, anatase, SnO₂ and GeO₂ at room temperature, in r²SCAN+rVV10, PBEsol and the LDA: 7 values are off by a mean 27%, 31% and 21%, or with signs −23%, −31% and −19% (mark 20%). That misses.", "1/ε of rutile, titanates and BaZrO₃ under 50 K, in r²SCAN+rVV10, PBEsol and the LDA: 6 values are off by a mean 32%, 49% and 31%, or with signs −27%, −49% and −2.7% (mark 20%). That misses.", "1/ε between undoped oxides or their axes, in r²SCAN+rVV10, PBEsol and the LDA: 20 changes are off by 23%, 24% and 26% of their mean size (mark 50%); the sign is right in 20, 20 and 20 of 20 (mark 80%). That passes. Scored again afterwards, with each polar cell's own permittivity: 20 changes are off by 24%, 26% and 26% of their mean size; the sign is right in 20, 19 and 20 of 20.", "Anatase's soft mode under strain, with no measurement on strained rutile, in r²SCAN+rVV10, PBEsol and the LDA: 3 changes are off by 113%, 121% and 62% of their mean size (mark 50%); the sign is right in 3, 3 and 3 of 3 (mark 100%). That misses.", "SrTiO₃'s permittivity between ±1 MV/cm at room temperature, from a fit that is probably extrapolated, and which of two directions in rutile a field lowers more, in r²SCAN+rVV10, PBEsol and the LDA: 1 value is off by 39%, 54% and 17%, or with signs 39%, 54% and 17% (mark 30%); the sign is right in 1, 1 and 1 of 1 (mark 100%). That misses.", "Undoped oxides' soft modes at room temperature, in r²SCAN+rVV10, PBEsol and the LDA: 11 values are off by a mean 17%, 27% and 15%, or with signs −14%, −27% and −9% (mark 15%). That misses.", "Lattice constants from rutile to RuO₂, IrO₂ and SnO₂, in r²SCAN+rVV10, PBEsol and the LDA: 6 changes are off by 10%, 17% and 16% of their mean size (mark 20%); the sign is right in 6, 6 and 6 of 6 (mark 100%). That passes.", "Undoped oxides' lattice constants at room temperature, in r²SCAN+rVV10, PBEsol and the LDA: 12 values are off by a mean 0.2%, 0.3% and 1.2%, or with signs −0.2%, −0.3% and −1.2% (mark 0.5%). That passes.", "Undoped oxides' optical permittivity, which for the first method is PBEsol's on its structure, in r²SCAN+rVV10, PBEsol and the LDA: 7 values are off by a mean 15%, 16% and 15%, or with signs 15%, 16% and 15% (mark 10%). That misses.", "Undoped oxides' gaps, mostly optical ones, in HSE06, the dielectric-dependent hybrid, r²SCAN+rVV10, PBEsol and the LDA: 18 values are off by a mean 8%, 6%, 29%, 42% and 40%, or with signs −2.6%, 3.0%, −29%, −42% and −40% (mark 10%); 11 changes are off by 38%, 20%, 38%, 48% and 43% of their mean size (mark 50%); the sign is right in 10, 11, 10, 9 and 10 of 11 (mark 80%). That passes.", "Undoped rutile TiO₂ is much too soft here. Its permittivity in r²SCAN+rVV10 is about 270 along a and 440 along c, against a measured 90 and 167 at room temperature, and 115 and 251 at 4 K (Samara and Peercy). So it probably turns polar too readily with strain or dopants. In PBEsol even the stress-free crystal distorts, by its vibration at (½, ½, ¼), which the real one doesn't.", "A ferroelectric cell's permittivity is that of one frozen domain. So a dopant or strain that makes it more polar can lower it here, and yet raise it at room temperature, by bringing the Curie point nearer. No such permittivity has a check against measurements.", "A finer k-mesh moved a soft mode's force constant by up to 0.1 eV/Å² in rutile, anatase and SrTiO₃, which is about 3% of a permittivity of 100, and 30% of one of 1,000. Equivalent axes can differ by as much. Four cases were repeated whole on finer meshes, which moved their gaps by under 1%.", "In the first 63 repeats in Quantum ESPRESSO, with other potentials, PBEsol's 1/ε differed by a median 3%. Soft crystals differed more: KTaO₃'s permittivity was about 330 here and 2,500 there, and BaO's 109 and 75.", "The learned potential slightly favours polar forms. Of the first 135 cells that were searched again from another seed, two ended lower, by 1 and 4 meV per formula unit. "], "doubts": ["Some of these results are doubtful; see the notes after them."], "static_permittivity_normal_to_the_film": {"r²SCAN+rVV10": 167, "PBEsol": 149, "LDA": 132}, "static_permittivity_along_a_b_c": {"r²SCAN+rVV10": [167, 264, 232], "PBEsol": [149, 213, 294], "LDA": [132, 198, 212]}, "mean_static_permittivity": {"r²SCAN+rVV10": 221, "PBEsol": 219, "LDA": 181}, "optical_permittivity_along_a_b_c": {"PBEsol on the r²SCAN+rVV10 structure": [7.04, 7.26, 8.83], "PBEsol": [6.92, 7.11, 8.73], "LDA": [7.12, 7.34, 8.86]}, "normal to the film": {"static_permittivity's_numerical_range": {"r²SCAN+rVV10": [159, 175], "PBEsol": [143, 157], "LDA": [127, 138]}, "permittivity_between_fields_of_±1_MV_per_cm": {"r²SCAN+rVV10": 153, "PBEsol": 195, "LDA": 126}, "polarisation_gained_in_each_field_uC_per_cm2": {"r²SCAN+rVV10": [13.46, 13.46], "PBEsol": [17.18, 17.18], "LDA": [11.07, 11.07]}, "energy_stored_in_each_field_J_per_cm3": {"r²SCAN+rVV10": [6.4, 6.4], "PBEsol": [9.19, 9.19], "LDA": [5.38, 5.38]}}, "soft_mode_along_a_b_c_per_cm": {"r²SCAN+rVV10": [130, 108, 149], "PBEsol": [118, 107, 129], "LDA": [146, 125, 158]}, "its_share_of_the_ions'_permittivity": {"r²SCAN+rVV10": [0.98, 0.99, 1.0], "PBEsol": [0.15, 0.25, 0.99], "LDA": [0.96, 0.98, 1.0]}, "the_cell's_lowest_and_highest_optical_vibration_per_cm": {"PBEsol": [3, 794]}, "gap_eV": {"r²SCAN+rVV10": 2.33, "PBEsol": 1.98, "LDA": 1.95, "HSE06": 3.5, "dielectric-dependent hybrid": 3.13}, "dielectric-dependent_hybrid's_share_of_exact_exchange": 0.13, "space_group": {"r²SCAN+rVV10": "Pnnm", "PBEsol": "C2, barely polar", "LDA": "Pnnm"}, "a_b_c_A": {"r²SCAN+rVV10": [4.562, 4.716, 2.866], "PBEsol": [4.58, 4.719, 2.856], "LDA": [4.524, 4.683, 2.838]}, "angles_deg": {"r²SCAN+rVV10": [90.0, 90.0, 90.0], "PBEsol": [90.0, 90.0, 90.0], "LDA": [90.0, 90.0, 90.0]}, "volume_per_formula_unit_A3": {"r²SCAN+rVV10": 30.82, "PBEsol": 30.87, "LDA": 30.07}, "mean_polar_shift_of_Ti_along_a_b_c_A": {"r²SCAN+rVV10": [0.0, 0.0, 0.0], "PBEsol": [0.0, 0.0, 0.0], "LDA": [0.0, 0.0, 0.0]}, "polarisation_of_the_ions'_shifts_by_formal_charges_uC_per_cm2": {"r²SCAN+rVV10": 0.0, "PBEsol": 0.1, "LDA": 0.0}, "as_a_film": {"normal_along_a_b_c": [1.0, 0.0, 0.0], "electrode's_a_c_A": {"r²SCAN+rVV10": [4.848, 2.781], "PBEsol": [4.846, 2.773], "LDA": [4.814, 2.758]}, "strain_of_a_c_that_sets_the_plane_percent": {"r²SCAN+rVV10": [2.88, -2.88], "PBEsol": [2.75, -2.82], "LDA": [2.89, -2.76]}, "mean_stress_in_the_plane_GPa": {"r²SCAN+rVV10": -4.5, "PBEsol": -4.3, "LDA": -4.3}, "energy_over_the_stress-free_cell_meV_per_formula_unit": {"r²SCAN+rVV10": 40.0, "PBEsol": 35.9, "LDA": 35.9}}, "what_explains_them_in_r²SCAN+rVV10": {"by_element": {"Ti": {"mean_bond_A": 1.946, "shortest_bond_A": 1.926, "coordination": 5.9, "largest_shift_A": 0.0, "mean_PBEsol_born_charge_along_a_b_c_e": [5.91, 6.21, 7.7]}, "O": {"largest_shift_A": 0.05, "mean_PBEsol_born_charge_along_a_b_c_e": [-2.96, -3.1, -3.85]}}, "framework's_bonds": {"ideal": 48, "lost": 0, "new": 0}, "valence_edge": {"over_the_mean_potential_at_the_oxygen_cores_eV": 122.65, "elements'_shares": {"O": 0.93, "Ti": 0.07}}, "conduction_edge": {"over_the_mean_potential_at_the_oxygen_cores_eV": 124.98, "elements'_shares": {"Ti": 0.94, "O": 0.06}}}, "changes": {"from": "rutile TiO₂, as a (100) film at 0% biaxial strain", "1000 over the static permittivity normal to the film": {"r²SCAN+rVV10": 2.3, "PBEsol": 3.3, "LDA": 2.5, "methods_agree_on_the_sign": "yes"}, "1000 over the mean static permittivity": {"r²SCAN+rVV10": 1.4, "PBEsol": 2.6, "LDA": 1.4, "methods_agree_on_the_sign": "yes"}, "the permittivity between fields of ±1 MV/cm normal to the film": {"r²SCAN+rVV10": -58.0, "PBEsol": -69.0, "LDA": -50.0, "methods_agree_on_the_sign": "yes"}, "the gap, in eV": {"r²SCAN+rVV10": 0.12, "PBEsol": 0.11, "LDA": 0.11, "HSE06": 0.1, "dielectric-dependent hybrid": 0.13, "methods_agree_on_the_sign": "yes"}}, "r²SCAN+rVV10_structure": {"cell_A": [[4.562, 4.716, 0.0], [4.562, -4.716, 0.0], [-4.562, 0.0, -5.731]], "fractional_positions": {"Ti": "0.3750 0.8750 0.7500; 0.1250 0.6250 0.2500; 0.8750 0.3750 0.7500; 0.2500 0.2500 0.5000; 0.6250 0.1250 0.2500; 0.0000 0.0000 0.0000; 0.7500 0.7500 0.5000; 0.5000 0.5000 0.0000", "O": "0.3668 0.1788 0.7500; 0.3832 0.5712 0.7500; 0.0538 0.7418 0.5000; 0.4462 0.7582 0.5000; 0.1332 0.3212 0.2500; 0.1168 0.9288 0.2500; 0.1962 0.5082 0.0000; 0.8832 0.0712 0.7500; 0.8668 0.6788 0.7500; 0.5538 0.2418 0.5000; 0.9462 0.2582 0.5000; 0.6168 0.4288 0.2500; 0.3038 0.9918 0.0000; 0.6962 0.0082 0.0000; 0.6332 0.8212 0.2500; 0.8038 0.4918 0.0000"}}, "notes_on_the_results": {"doubts": ["In PBEsol a vibration is so flat that the space group, and the directions of any tilts or polarisation, aren't settled."]}, "run_times": ["a search with the learned potential PET-MAD, 3 runs (12 to 24 atoms): 35 to 75 s each on 16 vCPUs (AMD EPYC, Intel Xeon).", "PBEsol relaxation in VASP, 8 runs (12 to 24 atoms): 119 to 577 s each on 16 vCPUs (AMD EPYC, Intel Xeon).", "PBEsol forces on displaced atoms in VASP, 15 runs (24 atoms): 512 to 998 s each on 16 vCPUs (AMD EPYC, Intel Xeon).", "r²SCAN+rVV10 relaxation in VASP, 3 runs (12 to 24 atoms): 631 to 1,492 s each on 16 vCPUs (AMD EPYC, Intel Xeon).", "PBEsol permittivity and Born charges by perturbation theory in VASP, 3 runs (24 atoms): 1,057 to 1,226 s each on 16 vCPUs (AMD EPYC).", "r²SCAN+rVV10 forces on displaced atoms in VASP, 5 runs (24 atoms): 698 to 828 s each on 16 vCPUs (AMD EPYC, Intel Xeon).", "r²SCAN+rVV10 relaxation under constant forces in VASP (24 atoms): 1,352 s on 16 vCPUs (AMD EPYC).", "r²SCAN+rVV10 levels on a fine mesh in VASP (24 atoms): 428 s on 16 vCPUs (Intel Xeon).", "PBEsol relaxation under constant forces in VASP (24 atoms): 747 s on 16 vCPUs (AMD EPYC).", "PBEsol levels on a fine mesh in VASP, 3 runs (24 atoms): 187 to 295 s each on 16 vCPUs (AMD EPYC, Intel Xeon).", "LDA relaxation in VASP, 3 runs (12 to 24 atoms): 377 to 877 s each on 16 vCPUs (AMD EPYC).", "LDA forces on displaced atoms in VASP, 2 runs (24 atoms): 286 to 878 s each on 16 vCPUs (AMD EPYC, Intel Xeon).", "LDA permittivity and Born charges by perturbation theory in VASP (24 atoms): 1,044 s on 16 vCPUs (AMD EPYC).", "LDA relaxation under constant forces in VASP (24 atoms): 285 s on 16 vCPUs (AMD EPYC).", "LDA levels on a fine mesh in VASP (24 atoms): 183 s on 16 vCPUs (AMD EPYC).", "HSE06 single point in VASP, 2 runs (24 atoms): 497 to 667 s each on 32 vCPUs (AMD EPYC).", "dielectric-dependent hybrid single point in VASP (24 atoms): 305 s on 32 vCPUs (Intel Xeon)."]}